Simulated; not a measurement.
{"formula": "TaRhGe", "space_group": "F-43m", "property": "spin–orbit splittings at the band edges", "method": {"name": "r²SCAN with spin–orbit coupling", "program": "dft", "known_error": "In our tests on 11 semiconductors with no atom heavier than tellurium, r²SCAN's split-off energies were typically 5% under the measured ones (in Carrier and Wei, arXiv:cond-mat/0403409), while its gaps are usually too narrow, and its spin splittings have had only one test against measurement (Sakano et al., arXiv:1205.3005)."}, "notes": ["The bands, and so the gap, were made self-consistent with spin–orbit coupling, with no atom moved.", "The remaining notes are on the crystal's structure and ground state.", "In an intermetallic compound, boride, carbide or silicide of a transition metal, the gap in r²SCAN can be too wide as well as too narrow."], "values": {"r²SCAN_gap_without_the_coupling_eV": 1.31, "r²SCAN_gap_with_the_coupling_eV": 1.24, "valence_top_at": "W", "conduction_bottom_at": "X", "valence_split_off_energy_eV": 0.057, "valence_spin_splitting_meV": 170, "conduction_spin_splitting_meV": 0, "conduction_spin_splitting_coefficient_α_eV_Å": 0.07}, "structure": {"cell": {"a": 5.935}, "sites": [["Ta", "4a", 0, 0, 0], ["Rh", "4c", 0.25, 0.25, 0.25], ["Ge", "4b", 0.5, 0.5, 0.5]], "relaxed_in": "r²SCAN", "starting_structure": "a calculated one from the Alexandria database"}, "ground_state": {"method": "r²SCAN", "program": "dft", "energy_above_hull_meV_per_atom": 0, "magnetic_order": "none"}, "notes_on_the_results": {"notes": ["Without the coupling, the valence edge at Γ is a threefold level. With it, the edge there is twofold, counting spins, and a fourfold level lies 57 meV lower, which is the split-off energy. The coupling has the reverse of its sign in p orbitals, so papers often give this energy a minus sign.", "Without the coupling, the conduction edge isn't a threefold level that lies clear of the other bands, so it gets no split-off energy.", "Spins at the valence edge: the band's two branches lie 166 meV apart. The edge is a valley away from the k-points at which time reversal makes them meet, so it has no linear coefficient.", "Spins at the conduction edge: the band's two branches lie within 1 meV of each other. Near X they part by 2αk, with a linear coefficient α of 0.07 eV Å across [1 0 0] and next to nothing along it. The spins turn the opposite way to k as k goes round the point, in Dresselhaus's pattern. Their component along any one axis makes up at most 50% of their squared length, with each direction of k weighted by its splitting squared. The points that are equivalent to it, or nearly, have other axes, and over them all the share is 33%. Rashba's pattern makes up 0% of the spins' squared length, with the same weights."]}, "run_times": {"this_property": ["r²SCAN+SOC single point with band energies (3 atoms, 6×6×6 k-mesh, with a search for the band edges over many further k-points): 10 s on 4 vCPUs (AMD EPYC)."]}}